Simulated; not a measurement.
{"formula": "CaB2O4", "space_group": "Pbcn", "property": "dielectric response", "method": {"name": "r²SCAN perturbation theory, at 0 K", "program": "dft", "known_error": "In our tests against measurements, in r²SCAN, electronic permittivities of main-group and closed-shell compounds were typically 4% too high (65 crystals), and static ones under 20 were 4% off (85, mostly measured at room temperature)."}, "notes": ["The indices and the reflectance, at normal incidence, hold well below the gap and above the vibrations, and the polarisability is by Clausius and Mossotti's relation. A single permittivity is a mean over directions, and the single index and the reflectance follow from the mean electronic permittivity. The principal indices are listed lowest first, and the birefringence is their spread.", "Tensors have x along a and y in the plane of a and b, and a Born tensor is that of the atom at its site's listed position, with a row for each direction of the field. An element's sites are numbered in the structure's order.", "The listed frequencies are harmonic, at Γ and transverse, with each degenerate set given once. Stability away from Γ wasn't calculated.", "The remaining notes are on the crystal's structure and ground state.", "A real form can lie above another if it is made at high pressure or temperature. DFT can also misrank two forms, as r²SCAN puts rutile above anatase, and hcp Co above bcc.", "The gap in r²SCAN is typically 20 to 30% too narrow, by our tests."], "caution": "The crystal's structure or ground state is in some doubt; see the notes after the results.", "structure": {"cell": {"a": 11.601, "b": 4.284, "c": 6.19}, "sites": [["Ca", "4c", 0, 0.2258, 0.25], ["B", "8d", 0.1924, 0.3287, 0.6263], ["O", "8d", 0.0864, 0.2278, 0.5906], ["O", "8d", 0.2079, 0.3482, 0.1493]], "relaxed_in": "r²SCAN", "starting_structure": "a measured one from the Crystallography Open Database"}, "values": {"static_permittivity": 7.3, "electronic_permittivity": 2.73, "ionic_permittivity": 4.58, "refractive_index": 1.65, "principal_refractive_indices": [1.573, 1.677, 1.701], "birefringence": 0.128, "reflectance_below_the_gap": 0.06, "electronic_polarisability_Å3_per_formula_unit": 6.71, "static_permittivity_tensor": [[6.98, 0, 0], [0, 9.15, 0], [0, 0, 5.78]], "electronic_permittivity_tensor": [[2.89, 0, 0], [0, 2.81, 0], [0, 0, 2.47]], "born_charges_e": [{"site": "Ca", "mean": 2.45, "tensor": [[2.58, 0, 0.06], [0, 2.35, 0], [-0.08, 0, 2.42]]}, {"site": "B", "mean": 2.18, "tensor": [[2.79, 0.25, 0.35], [-0.2, 2.78, 0.1], [0.32, 0.11, 0.96]]}, {"site": "O1", "mean": -1.74, "tensor": [[-2.25, -0.37, -0.26], [-0.28, -1.58, 0], [-0.18, -0.01, -1.38]]}, {"site": "O2", "mean": -1.66, "tensor": [[-1.83, 0.66, 0.11], [0.69, -2.37, 0.08], [0.12, 0.07, -0.79]]}], "infrared_active_frequencies_cm-1": [74, 86, 119, 150, 172, 180, 227, 249, 268, 303, 304, 346, 352, 369, 636, 643, 660, 671, 709, 726, 733, 766, 1089, 1162, 1164, 1201, 1421, 1461, 1498], "permittivity_that_each_adds": [0.0, 0.07, 0.12, 0.24, 1.43, 0.04, 0.7, 0.21, 0.36, 0.36, 0.05, 0.05, 0.06, 0.0, 0.08, 0.01, 0.0, 0.14, 0.04, 0.0, 0.02, 0.01, 0.0, 0.32, 0.0, 0.0, 0.26, 0.01, 0.01], "other_optical_frequencies_cm-1": [95, 99, 117, 131, 132, 137, 156, 165, 174, 175, 178, 179, 192, 206, 208, 228, 232, 287, 287, 294, 294, 323, 330, 336, 371, 384, 386, 641, 644, 662, 667, 669, 670, 711, 720, 720, 727, 733, 764, 1090, 1091, 1091, 1162, 1163, 1194, 1200, 1202, 1422, 1423, 1458, 1499, 1604], "highest_polar_longitudinal_frequency_cm-1": 1603}, "ground_state": {"method": "r²SCAN", "program": "dft", "energy_above_hull_meV_per_atom": 22, "magnetic_order": "none"}, "notes_on_the_results": {"notes": ["Of the 4.58 that the ions add to the mean permittivity, 1.43 comes from the vibration at 172 cm⁻¹ (kinetic energy 62% Ca and 29% O) and 0.70 from that at 227 cm⁻¹ (48% Ca and 48% O). The lowest vibration that adds 0.1 or more is at 119 cm⁻¹ (75% O and 21% B), and adds 0.12. The polar vibrations' mean frequency, weighted by what each adds and taken over inverse squares, is 216 cm⁻¹. That leaves out those under 119 cm⁻¹, which together add only 0.07.", "The lowest optical vibration's kinetic energy is 50% Ca and 46% O, and the highest one's 70% B and 30% O.", "The structure's symmetry forbids piezoelectricity.", "The remaining notes are on the crystal's structure and ground state.", "The crystal lies 22 meV per atom above another structure of this formula, a measured one (COD 9009534) in space group Pccn."]}, "run_times": {"this_property": ["r²SCAN DFPT Γ-point phonons, permittivity and Born charges with their ground state (28 atoms, 36 k-points, further k-points of its own for the field's response): 48 s on 16 vCPUs (AMD EPYC)."]}}